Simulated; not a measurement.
{"formula": "PtGeSe4", "space_group": "C2/m", "property": "refractive index and optical absorption", "method": {"name": "r²SCAN+rVV10 by independent particles, moved to HSE06's gap, without excitons, local fields, phonons or spin–orbit coupling", "program": "dft", "known_error": "In our tests on 54 crystals with direct gaps over 1.2 eV, it missed the refractive index measured below the gap by 3% on average, while Abbe numbers were about a quarter too high, and absorption near the edge was often only half the measured."}, "notes": ["Local fields would lower the index and the absorption most for light polarised perpendicular to its layers. In our tests on four layered semiconductors, that index less the one within the layers was 0.2 to 0.6 too high, so a large birefringence may be half the real one, and a small one many times too small or of the wrong sign. If p, d or f levels of Pt form a band edge, spin–orbit coupling mixes them, which can shrink the spread between polarisations.", "The onsets share the error of HSE06's gap. In our tests on nine compounds of Pd, Pt or Ir without moments, none an oxide, fluoride or chloride, HSE06 missed the measured gap by 0.3 eV on average, either way."], "caution": "Some of these results are doubtful; see the notes after them.", "values": {"refractive_index_at_long_wavelengths": 3.74, "electronic_permittivity": 14.0, "refractive_index_at_589_nm": 4.5, "refractive_index_at_589_nm_by_polarisation": {"at 12° from a": 3.96, "along b": 4.66, "at 22° from c": 4.97}, "birefringence_at_long_wavelengths": 0.249, "birefringence_at_589_nm": 1.007, "abbe_number": null, "onset_of_direct_absorption_at_1_per_μm_eV": 1.43, "onset_above_band_gap_eV": 0.43, "onset_of_direct_absorption_at_10_per_μm_eV": 1.62, "direct_absorption_at_589_nm_per_μm": 33, "efficiency_of_an_ideal_solar_cell_0.5_μm_thick_by_direct_absorption_percent": 20.7}, "structure": {"cell": {"a": 11.787, "b": 3.66, "c": 6.29, "beta": 100.46}, "sites": [["Pt", "2a", 0, 0, 0], ["Ge", "2d", 0, 0.5, 0.5], ["Se", "4i", 0.124, 0, 0.3679], ["Se", "4i", 0.382, 0, 0.1223]], "relaxed_in": "r²SCAN+rVV10", "starting_structure": "a calculated one from the Alexandria database"}, "ground_state": {"method": "r²SCAN+rVV10", "program": "dft", "energy_above_hull_meV_per_atom": 0, "magnetic_order": "none"}, "notes_on_the_results": {"notes": ["Every transition is moved up by 0.30 eV, which makes the least direct gap 1.31 eV, as in HSE06. The band gap in HSE06 is 0.99 eV, and without phonons nothing is absorbed between the two.", "The transition across r²SCAN+rVV10's least direct gap, at Γ, is allowed: its Kane energy 2|p|²/m is 1.4 eV, as a mean over polarisations.", "Some polarisation reaches 1 per μm at 1.33 eV, and at 1.56 eV all of them do, a spread of 0.24 eV.", "Up to 8 eV, the mean ε₂, smoothed, has peaks of 14 at 2.2 eV, 16 at 3.1 eV and 9.6 at 6.3 eV.", "Light of 589 nm lies above the direct gap, so the index there is the real part of a complex one, which we haven't tested and which can change fast with the wavelength. The mean index doesn't rise from 656 nm to 486, where it is 4.64 and 3.97, so it has no Abbe number.", "Sunlight (AM1.5G) offers 48.6 mA/cm² above the band gap of 0.99 eV, of which a film 500 nm thick on a mirror, with no reflection at its front, absorbs 32.4. With only the radiative loss of a perfect absorber with that gap, a film's efficiency would be 20.7%. That counts only direct absorption. With so indirect a gap a real film also absorbs with a phonon's help, as silicon does, and could be far more efficient.", "Spin–orbit coupling, which is left out, narrows the least direct gap by 0.06 eV, and may move the onsets by as much.", "The remaining notes are on the crystal's structure and ground state.", "At its size, the gap in r²SCAN+rVV10 is typically 20 to 40% too narrow, by our tests, and can be under half the real one."]}, "run_times": {"this_property": ["HSE06 single point with band energies (6 atoms, 128 k-points, bands at 5 k-points): 2.0 min on 16 vCPUs (AMD EPYC).", "HSE06 single point (6 atoms, 128 k-points): 27 s on 16 vCPUs (AMD EPYC).", "r²SCAN+rVV10 single point with independent-particle optics, 2 runs (6 atoms, 240 k-points): 17 s (1 k-point for the optics, 15 empty bands) and 7.5 min (31 empty bands) on 4 vCPUs (AMD EPYC).", "Together these used 70 vCPU-minutes."]}}